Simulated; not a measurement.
{"formula": "NbAl3", "space_group": "I4/mmm", "property": "relaxed structure and ground state", "method": {"name": "optB88-vdW", "program": "VASP 6.6.1", "in_general": "The crystal is relaxed with density functional theory in VASP, a plane-wave PAW code, using optB88-vdW, a nonlocal van der Waals functional, with spin. DFT starts from a learned potential's guess (PET-MAD or PET-OMat) where that lies near the starting structure, and from the starting structure too where the guess goes far. A few collinear magnetic orders are tried wherever a moment survives, and the relaxation keeps the starting symmetry unless such an order lowers it. All this is at 0 K, for perfectly ordered crystals, without zero-point energy, spin–orbit coupling or a Hubbard U. VASP gives the energies, forces and stresses, and our own optimiser moves the atoms and the cell, with the stress corrected for the finite cutoff."}, "values": {"volume_Å3_per_atom": 16.02, "density_g_per_cm3": 4.51, "formation_energy_eV_per_atom": -0.424, "band_gap_eV": 0.0, "magnetic_order": "none"}, "structure": {"cell": {"a": 3.849, "c": 8.647}, "sites": [["Nb", "2a", 0, 0, 0], ["Al", "2b", 0, 0, 0.5], ["Al", "4d", 0, 0.5, 0.25]], "relaxed_in": "optB88-vdW", "starting_structure": "a calculated one from the Materials Project", "before_relaxation": {"space_group": "I4/mmm", "cell": {"a": 3.834, "c": 8.585}, "sites": [["Nb", "2a", 0, 0, 0], ["Al", "2b", 0, 0, 0.5], ["Al", "4d", 0, 0.5, 0.25]]}}, "notes_on_the_results": {"notes": ["Relaxed NbAl₃: space group I4/mmm, 4 atoms in the primitive cell, 16.02 Å³ per atom, 4.51 g/cm³", "Neighbours: Nb has 12 Al (4 at 2.72 and 8 at 2.89 Å) [cuboctahedron]. Al1 has 4 Nb at 2.72 Å and 8 Al at 2.89 Å [cuboctahedron]. Al2 has 8 Al (4 at 2.72 and 4 at 2.89 Å) and 4 Nb at 2.89 Å [cuboctahedron]. The shortest Nb–Nb distance is 3.85 Å.", "Formation energy: −0.424 eV per atom, from bcc Nb (space group Im-3m) and fcc Al (space group Fm-3m).", "Magnetism: no moments survive from a start with parallel spins.", "Band gap (optB88-vdW): none, as the valence and conduction bands overlap, by at least 0.31 eV. The density of states at the Fermi level, averaged over about 0.1 eV, is 0.15 per eV per atom."]}, "run_times": {"this_calculation": ["VASP, optB88-vdW single point (4 atoms, 75 k-points, spin-polarised, light settings): 17 s on 16 vCPUs (AMD EPYC).", "The learned potential PET-OMat, finite-difference Hessian to precondition DFT's relaxation, 3 runs (4 atoms): 9 to 10 s each on 4 vCPUs (AMD EPYC), summing to 29 s.", "VASP, optB88-vdW relaxation, 3 runs (4 atoms, 3 steps): from 37 s (147 k-points) to 1.8 min (1,728 k-points) on 16 vCPUs (AMD EPYC), summing to 3.3 min.", "VASP, optB88-vdW single point with band energies, 2 runs (4 atoms, 800 k-points): 22 s (bands at 27 k-points) and 95 s (bands at 738 k-points) on 16 vCPUs (AMD EPYC).", "Together these used 90 vCPU-minutes."]}}